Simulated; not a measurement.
{"title": "Infrared bands before and after a step. Si₂H₆(g) → Si₂H₅* + H*, at two bonded surface atoms (bare Ge and bare Ge) on otherwise H-covered Si(110)", "sort": "dissociative adsorption", "process": "epitaxy on Si from the vapour, or its doping, pretreatment or contamination", "equation": "Si₂H₆(g) → Si₂H₅* + H*", "surface": "H-covered Si(110): unreconstructed. Each dangling bond bears H, except at the reacting site. The site is two bonded surface atoms (Ge and Ge), which are bare. What it costs to uncover a site isn't counted. In the equation, * marks a group on the surface.", "molecules": ["disilane"], "series": [{"series": "dissociative adsorption, as the site's atoms change (reaction: Si₂H₆(g) → Si₂H₅* + H*; crystal: Si; face: (110); cover of the other sites: H; site: two bonded surface atoms)", "what_changes": "the site's atoms", "here": "at two bonded surface atoms (bare Ge and bare Ge)"}, {"series": "dissociative adsorption, as the face changes (reaction: Si₂H₆(g) → Si₂H₅* + H*; crystal: Si; cover of the other sites: H; site's atoms: Ge and Ge)", "what_changes": "the face", "here": "(110), at two bonded surface atoms (bare Ge and bare Ge)"}, {"series": "dissociative adsorption, as the reaction changes (crystal: Si; face: (110); cover of the other sites: H; at two bonded surface atoms (bare Ge and bare Ge))", "what_changes": "the reaction", "here": "Si₂H₆(g) → Si₂H₅* + H*"}], "method": {"structures": "The slab has 5 atomic layers, and was built at the bulk's r²SCAN+rVV10 lattice constants. Its lowest layer is held, as is the underside's ending of H. The top's reconstruction and cover were chosen, and weren't tested against others. A learned potential (or in a few steps a rule) proposed the step's product, and r²SCAN+rVV10 in our DFT code relaxed it and the surface before the step. Lower forms may exist. The periodic cell is 11.53 by 10.87 Å at 90°, with about 10 Å of vacuum along z. For this record each method relaxed all but the 24 held atoms again, in that same cell, by our quasi-Newton optimiser on VASP's forces, to 0.015 eV/Å unless a doubt says otherwise.", "dft": "Plane-wave PAW DFT in VASP 6.6.1, with a cutoff of 520 eV, a 2×2 mesh of k-points shifted from Γ by 0.5 and 0.5 of a step, Gaussian smearing of 0.02 eV, a dipole correction, and no spin unless a note says so. A value is r²SCAN+rVV10's unless it names another method.", "vibrations": "Each method's force constants are from central differences of its forces, at ±0.03 Å, or ±0.015 Å for an H on C, N, O, F or another H. Only the atoms whose positions are listed move: the added and the reacting groups, some other groups whose bond to H the step stretches, shortens or turns, and some of the atoms that hold them. The others are held in place, and atoms that a translation of the slab relates share their constants.", "bands": "A band gathers nearby modes with one assignment, and gives their summed intensity and their mean wavenumber, weighted by the intensities of r²SCAN+rVV10's modes. Another method's modes, and those with every moving H replaced by D, are matched by overlap, and left out where that is poor. Modes under 300 cm⁻¹ aren't given, nor the slab's own, nor most that are dark because like groups move out of phase. A band's coupling is the kinetic energy that the held neighbours would have as free masses, as a share of its own. It's stated from 4%, where the band is less sure, and the band is left out from 8%, or from 30% for a ligand's own motion. Some that are given still lie among the slab's own phonons, and would mix with them.", "assignments": "Our code makes the assignments, by each bond's share of the potential energy and the bends' kinetic energies. Shares are rough for bends, and for bonds in a ring or a bridge, so a name with a share under half is unsure too. “On” lists a group's bonded neighbours, and a dash says nothing of a bond's order. Symmetric and antisymmetric compare a bridge's bonds to like atoms, and otherwise the like bonds of the atom that is named first. A force constant is the Cartesian one between the bond's two atoms, along the bond, and not a valence one.", "intensities": "An intensity is the usual double-harmonic one, per mole of cells, for only the named directions of the field. The normal one is from the slope of the whole cell's dipole, so it includes the slab's screening, and is that for a field in the vacuum. That slope is found from the forces in fields of ±0.1 V/Å. The in-plane one sums both directions, from PBEsol's Born charges by perturbation theory, with no dipole correction. These are rough on so few k-points, and what their sum misses zero by is taken off the slab's own heavy atoms. ", "anharmonicity": "“With anharmonicity” is an estimate for stretches of H, which takes each bond as a Morse oscillator whose exponent is from DFT's forces at ±0.06 Å, with one exponent for all of a carbon's H. It's rough for hydrogen-bonded groups."}, "known_errors": ["Against 31 measured bands of groups on semiconductors, r²SCAN+rVV10's wavenumbers (with anharmonicity for stretches of H, and otherwise harmonic) are a median 0.6% off, or 12 cm⁻¹, with 12 too high. 30 are within 6%, and the worst is 7% off. Of 23 differences of 20 cm⁻¹ or more between like bands, 23 have the right sign, and their median error is 30%. That passed our marks, which were a median of 2.5%, nine in ten within 6%, four signs in five, and differences to 50%.", "Intensities weren't checked on surfaces. In 21 measured bands of 8 small gases, r²SCAN+rVV10's are a median 18% off, and lie between 0.7 and 1.6 times the measured ones, which are themselves unsure by 10 to 20%.", "The former's intensities of over 10 km/mol changed by a median of under 1% (at most 87%).", "The former's intensities of over 10 km/mol changed by a median 3% (at most 25%).", "Wavenumbers are unscaled, and are for this one structure at rest, with its periodic images moving in phase. Overtones, Fermi resonances, line widths, temperature, other conformers and sites, and coupling to groups that are held are all left out."], "before_the_step": {"moving_atoms": "SiH", "modes_given": "3 of 6", "bands": [{"assignment": "Si–H stretch of SiH on Ge and two Si", "at": "Si4", "modes": 1, "harmonic_per_cm": {"r²SCAN+rVV10": 2129, "rev-vdW-DF2": 2049, "PBEsol": 2061}, "with_anharmonicity_per_cm": 2048, "harmonic_with_D_per_cm": 1531, "bond_Å": {"r²SCAN+rVV10": 1.497, "rev-vdW-DF2": 1.511, "PBEsol": 1.513}, "force_constant_eV_per_Å2": 15.6}, {"assignment": "bend of SiH on Ge and two Si", "at": "Si4", "modes": 2, "harmonic_per_cm": {"r²SCAN+rVV10": 620, "rev-vdW-DF2": 595, "PBEsol": 583}, "range_per_cm": [609, 639], "harmonic_with_D_per_cm": 459, "normal_intensity_km_per_mol": {"r²SCAN+rVV10": 1.3, "rev-vdW-DF2": 1.3, "PBEsol": 0.9}, "in_plane_intensity_km_per_mol": {"PBEsol": 510}}], "agreement": "rev-vdW-DF2's wavenumbers lie a mean 3.9% below r²SCAN+rVV10's. PBEsol's wavenumbers lie a mean 4.6% below r²SCAN+rVV10's.", "positions_Å": "Si4 1.92 2.67 13.63; H75 1.83 3.59 14.81"}, "after_the_step": {"moving_atoms": "Ge₂Si₃H₇", "modes_given": "21 of 36", "bands": [{"assignment": "antisymmetric Si–H stretch of SiH₃ on Si", "at": "Si83", "modes": 1, "harmonic_per_cm": {"r²SCAN+rVV10": 2227, "rev-vdW-DF2": 2156, "PBEsol": 2158}, "with_anharmonicity_per_cm": 2149, "harmonic_with_D_per_cm": 1609, "bond_Å": {"r²SCAN+rVV10": 1.483, "rev-vdW-DF2": 1.495, "PBEsol": 1.498}, "force_constant_eV_per_Å2": 16.9}, {"assignment": "Si–H stretch of SiH₃ on Si", "at": "Si83", "modes": 2, "harmonic_per_cm": {"r²SCAN+rVV10": 2207, "rev-vdW-DF2": 2137, "PBEsol": 2134}, "range_per_cm": [2194, 2215], "by_field_per_cm": {"normal": 2197, "in_plane": 2213}, "with_anharmonicity_per_cm": 2131, "harmonic_with_D_per_cm": 1583, "bond_Å": {"r²SCAN+rVV10": 1.486, "rev-vdW-DF2": 1.497, "PBEsol": 1.501}, "force_constant_eV_per_Å2": 16.6}, {"assignment": "Si–H stretch of SiH₂ on Ge and Si", "at": "Si84", "modes": 2, "harmonic_per_cm": {"r²SCAN+rVV10": 2176, "rev-vdW-DF2": 2100, "PBEsol": 2104}, "range_per_cm": [2163, 2185], "by_field_per_cm": {"normal": 2169, "in_plane": 2176}, "with_anharmonicity_per_cm": 2098, "harmonic_with_D_per_cm": 1564, "bond_Å": {"r²SCAN+rVV10": 1.491, "rev-vdW-DF2": 1.504, "PBEsol": 1.506}, "force_constant_eV_per_Å2": 16.1}, {"assignment": "Si–H stretch of SiH on Ge and two Si", "at": "Si4", "modes": 1, "harmonic_per_cm": {"r²SCAN+rVV10": 2150, "rev-vdW-DF2": 2071, "PBEsol": 2084}, "with_anharmonicity_per_cm": 2070, "harmonic_with_D_per_cm": 1546, "bond_Å": {"r²SCAN+rVV10": 1.494, "rev-vdW-DF2": 1.508, "PBEsol": 1.508}, "force_constant_eV_per_Å2": 15.9}, {"assignment": "Ge–H stretch of GeH on Ge and two Si", "at": "Ge5", "modes": 1, "harmonic_per_cm": {"r²SCAN+rVV10": 2054, "rev-vdW-DF2": 1967, "PBEsol": 1997}, "with_anharmonicity_per_cm": 1972, "harmonic_with_D_per_cm": 1462, "normal_intensity_km_per_mol": {"r²SCAN+rVV10": 9.8, "rev-vdW-DF2": 9.2, "PBEsol": 7.8}, "in_plane_intensity_km_per_mol": {"PBEsol": 120}, "bond_Å": {"r²SCAN+rVV10": 1.542, "rev-vdW-DF2": 1.557, "PBEsol": 1.55}, "force_constant_eV_per_Å2": 14.7}, {"assignment": "antisymmetric deformation of SiH₃ on Si", "at": "Si83", "modes": 2, "harmonic_per_cm": {"r²SCAN+rVV10": 943, "rev-vdW-DF2": 911, "PBEsol": 887}, "range_per_cm": [939, 950], "by_field_per_cm": {"normal": 939, "in_plane": 947}, "harmonic_with_D_per_cm": 677}, {"assignment": "scissor of SiH₂ on Ge and Si", "at": "Si84", "modes": 1, "harmonic_per_cm": {"r²SCAN+rVV10": 910, "rev-vdW-DF2": 880, "PBEsol": 858}, "harmonic_with_D_per_cm": 663}, {"assignment": "umbrella of SiH₃ on Si", "at": "Si83", "modes": 1, "harmonic_per_cm": {"r²SCAN+rVV10": 865, "rev-vdW-DF2": 837, "PBEsol": 810}, "harmonic_with_D_per_cm": 638}, {"assignment": "wag of SiH₂ on Ge and Si", "at": "Si84", "modes": 1, "harmonic_per_cm": {"r²SCAN+rVV10": 723, "rev-vdW-DF2": 698, "PBEsol": 673}, "harmonic_with_D_per_cm": 548}, {"assignment": "twist of SiH₂ on Ge and Si", "at": "Si84", "share_percent": 74, "mixed_with": "rock of SiH₃ on Si (21%)", "modes": 1, "harmonic_per_cm": {"r²SCAN+rVV10": 702, "rev-vdW-DF2": 676, "PBEsol": 661}, "harmonic_with_D_per_cm": 509, "normal_intensity_km_per_mol": {"r²SCAN+rVV10": 1.2, "rev-vdW-DF2": 1.0, "PBEsol": 1.4}}, {"assignment": "bend of SiH on Ge and two Si", "at": "Si4", "modes": 2, "harmonic_per_cm": {"r²SCAN+rVV10": 630, "rev-vdW-DF2": 606, "PBEsol": 590}, "range_per_cm": [627, 632], "harmonic_with_D_per_cm": 472, "normal_intensity_km_per_mol": {"r²SCAN+rVV10": 1.9, "rev-vdW-DF2": 1.8, "PBEsol": 1.4}}, {"assignment": "bend of GeH on Ge and two Si", "at": "Ge5", "modes": 2, "harmonic_per_cm": {"r²SCAN+rVV10": 579, "rev-vdW-DF2": 556, "PBEsol": 547}, "harmonic_with_D_per_cm": 414, "normal_intensity_km_per_mol": {"r²SCAN+rVV10": 1.0, "rev-vdW-DF2": 1.2, "PBEsol": 0.8}}, {"assignment": "rock of SiH₃ on Si", "at": "Si83", "share_percent": 68, "modes": 2, "harmonic_per_cm": {"r²SCAN+rVV10": 510, "rev-vdW-DF2": 489, "PBEsol": 476}, "range_per_cm": [505, 517], "by_field_per_cm": {"normal": 505, "in_plane": 511}, "harmonic_with_D_per_cm": 383}, {"assignment": "Si–Si stretch of SiH₃ on Si", "at": "Si83", "share_percent": 68, "mixed_with": "Ge–Si stretch of SiH₂ on Ge and Si (23%)", "modes": 1, "harmonic_per_cm": {"r²SCAN+rVV10": 450, "rev-vdW-DF2": 435, "PBEsol": 437}, "normal_intensity_km_per_mol": {"r²SCAN+rVV10": 0.7, "rev-vdW-DF2": 0.9, "PBEsol": 2.3}, "bond_Å": {"r²SCAN+rVV10": 2.339, "rev-vdW-DF2": 2.35, "PBEsol": 2.34}, "force_constant_eV_per_Å2": 9.5}, {"assignment": "rock of SiH₂ on Ge and Si", "at": "Si84", "share_percent": 64, "mixed_with": "rock of SiH₃ on Si (26%)", "coupling_percent": 6, "modes": 1, "harmonic_per_cm": {"r²SCAN+rVV10": 326, "rev-vdW-DF2": 315, "PBEsol": 305}, "harmonic_with_D_per_cm": 238, "normal_intensity_km_per_mol": {"r²SCAN+rVV10": 0.5, "rev-vdW-DF2": 0.5, "PBEsol": 0.5}}], "agreement": "rev-vdW-DF2's wavenumbers lie a mean 3.6% below r²SCAN+rVV10's, and it agrees on the order of 30 of 30 pairs of bands 20 to 200 cm⁻¹ apart. PBEsol's wavenumbers lie a mean 4.9% below r²SCAN+rVV10's, and it agrees on the order of 30 of 30 pairs of bands 20 to 200 cm⁻¹ apart.", "positions_Å": "Ge2 3.82 1.32 13.72; Si4 1.90 2.72 13.63; Ge5 5.80 2.73 13.63; H75 1.89 3.59 14.85; Si83 3.11 -1.24 17.09; Si84 4.10 0.56 15.98; H85 5.81 3.63 14.89; H86 3.68 1.78 16.73; H87 5.56 0.43 16.18; H88 3.59 -1.13 18.49; H89 1.63 -1.17 17.10; H90 3.54 -2.56 16.55"}, "difference_spectrum": {"about": "r²SCAN+rVV10's harmonic spectrum of the moving groups alone, after the step less before, for a field along the normal, with Gaussian lines 20 cm⁻¹ wide at half height. These are its largest peaks above 1020 cm⁻¹ that come from the bands given, each as the km/mol of one line of the same height. A band that only shifts makes a loss beside a gain, though one of the two can be too low or too weak to be listed. Gases aren't included. Nor are any groups that were held, whose intensities can change by as much or more, as an adsorbate screens or turns them.", "peaks": [{"per_cm": 2194, "mostly": "Si–H stretch of SiH₃ on Si"}, {"per_cm": 2161, "mostly": "Si–H stretch of SiH₂ on Ge and Si"}, {"per_cm": 2128, "mostly": "Si–H stretch of SiH on Ge and two Si"}, {"per_cm": 2054, "gain": 9.7, "mostly": "Ge–H stretch of GeH on Ge and two Si"}], "held_groups": "By PBEsol's forces in fields of ±0.1 V/Å, and with each bond as a local mode, the held bonds' stretches' summed normal intensity goes from 65 to 53 km/mol for 9 Si–H."}, "run_times": ["r²SCAN+rVV10 relaxation in VASP, after a rough warm-up in PBEsol, 2 runs (82 to 90 atoms): 776 to 1,090 s each on 32 vCPUs (AMD EPYC, Intel Xeon).", "r²SCAN+rVV10 force constants and dipole derivatives by finite differences in VASP, after a rough warm-up in PBEsol, 5 runs (82 to 90 atoms): 1,496 to 7,830 s each on 32 vCPUs (AMD EPYC, Intel Xeon).", "r²SCAN+rVV10 forces in two fields along the normal in VASP, after a rough warm-up in PBEsol, 2 runs (82 to 90 atoms): 462 to 670 s each on 32 vCPUs (AMD EPYC, Intel Xeon).", "rev-vdW-DF2 relaxation in VASP, after a rough warm-up in PBEsol, 2 runs (82 to 90 atoms): 650 to 658 s each on 16 vCPUs (AMD EPYC, Intel Xeon).", "rev-vdW-DF2 force constants and dipole derivatives by finite differences in VASP, after a rough warm-up in PBEsol, 3 runs (82 to 90 atoms): 2,779 to 8,073 s each on 16 vCPUs (AMD EPYC, Intel Xeon).", "rev-vdW-DF2 forces in two fields along the normal in VASP, after a rough warm-up in PBEsol, 2 runs (82 to 90 atoms): 529 to 720 s each on 16 vCPUs (AMD EPYC).", "PBEsol relaxation in VASP, after a rough warm-up in PBEsol, 2 runs (82 to 90 atoms): 443 to 452 s each on 16 vCPUs (AMD EPYC, Intel Xeon).", "PBEsol force constants and dipole derivatives by finite differences in VASP, after a rough warm-up in PBEsol, 3 runs (82 to 90 atoms): 1,174 to 5,458 s each on 16 vCPUs (AMD EPYC).", "PBEsol Born charges by perturbation theory in VASP, after a rough warm-up in PBEsol, 2 runs (82 to 90 atoms): 1,851 to 2,561 s each on 16 vCPUs (AMD EPYC).", "PBEsol forces in two fields along the normal in VASP, after a rough warm-up in PBEsol, 2 runs (82 to 90 atoms): 333 to 360 s each on 16 vCPUs (AMD EPYC, Intel Xeon)."]}